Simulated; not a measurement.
{"formula": "Ca3Pd4Al2", "space_group": "C2/m", "property": "orbital make-up of the electronic states", "method": {"name": "r²SCAN, with Löwdin's projections of the states", "program": "our DFT code", "known_error": "In our tests on 61 crystals, our DFT code and VASP agreed within 0.05 eV on a centre and 1 point on a share nine times in ten, but another choice of orbitals often changes a share by 10 to 60% of itself, and typically moves a centre by 0.1 eV, or by 0.3 for an early metal's d and 0.7 for a metal's p."}, "notes": ["Our DFT code projects the states on free atoms' orbitals, made orthogonal by Löwdin's method, and our own script averages over energy, so counts and shares are approximate.", "A shell's centre is the mean energy of the middle 80% of its filled states, over all its element's atoms, and its marks are the means around their 10% and 90% points. Its count includes its share of the bonds, so a formally empty shell has one too.", "Energies are from the Fermi level, and states are counted down to −12 eV, or −17 for Al 3p. A shell may have gaps between its marks, so its centre is a mean and needn't be a level. Weight in a distant band can pull a mark far out, and the centre too.", "Densities of states are of both spins, and are converged to about 5%, except beside narrow peaks and in dips. Those at the Fermi level are averaged over about 0.1 eV, so beside a steep edge they take in its tail.", "The rest of the states lies in shells that aren't named, such as most elements' outer s, or in no orbital, as between the atoms. Most metals' empty p shells aren't projected on, so their neighbours' counts and shares take in part of that weight.", "The empty d shell of Ca is projected on for the shares, and not for the counts.", "The d shell of Ca is wide enough to take in part of the neighbours' states, so its weight at the Fermi level can be too high."], "structure": {"cell": {"a": 10.644, "b": 4.203, "c": 8.673, "beta": 99.92}, "sites": [["Ca", "2a", 0, 0, 0], ["Ca", "4i", 0.3789, 0, 0.6153], ["Pd", "4i", 0.0937, 0, 0.6374], ["Pd", "4i", 0.2766, 0, 0.9103], ["Al", "4i", 0.3188, 0, 0.2135]], "relaxed_in": "r²SCAN", "starting_structure": "a calculated one from the Alexandria database"}, "values": {"filled_shells": {"Pd 4d": {"electrons_per_atom": 9.5, "centre_eV": -3.29, "lower_mark_eV": -4.6, "upper_mark_eV": -2.1}, "Al 3p": {"electrons_per_atom": 2.4, "centre_eV": -2.66, "lower_mark_eV": -4.8, "upper_mark_eV": -0.3}}, "states_at_the_fermi_level_per_eV_per_atom": 0.45, "mean_states_per_eV_per_atom_in_ranges_from_the_fermi_level": {"−1.5 to 0 eV": 0.36, "−0.3 to 0 eV": 0.41, "0 to 0.3 eV": 0.47, "0 to 1.5 eV": 0.52}, "shares_at_the_fermi_level_percent": {"Al 3p": 35, "Ca 3d": 22, "Pd 4d": 17, "the rest": 26}, "states_at_the_fermi_level_per_eV_per_atom_of_its_element": {"Ca 3d": 0.3, "Pd 4d": 0.17, "Al 3p": 0.71}}, "ground_state": {"method": "r²SCAN", "program": "our DFT code", "energy_above_hull_meV_per_atom": 36, "magnetic_order": "none"}, "notes_on_the_results": {"notes": ["Within 1.5 eV of the Fermi level the density of states, per eV and atom and averaged over about 0.1 eV, is highest (0.68) at the upper end of that range. Within 1.5 eV of the Fermi level it is lowest (0.31) at −1.30 eV."]}, "run_times": {"this_property": ["Our DFT code, r²SCAN single point with density of states, 2 runs (9 atoms, 324 k-points, 2,312-point k-mesh for the density of states): 21 to 58 s each on 16 vCPUs.", "Of these, the runs added for the analysis of the shells (methods run: r²SCAN) used 5.6 vCPU-minutes.", "Of these, the runs added for the analysis of the Fermi level (methods run: r²SCAN) used 15 vCPU-minutes.", "A calculation may also rest on runs that weren't added for it."]}}